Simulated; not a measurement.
{"formula": "GdNi", "space_group": "Cmcm", "property": "relaxed structure and ground state", "method": {"name": "B3LYP", "program": "dft", "in_general": "The crystal is relaxed with density functional theory in a plane-wave PAW code, using B3LYP, a hybrid functional that was fitted to molecules, with a fifth of exact exchange, with spin. DFT starts from a learned potential's guess (PET-MAD or PET-OMat) where that lies near the starting structure, and from the starting structure too where the guess goes far. A few collinear magnetic orders are tried wherever a moment survives, and the relaxation keeps the starting symmetry unless such an order lowers it. All this is at 0 K, for perfectly ordered crystals, without zero-point energy, spin–orbit coupling, a Hubbard U or long-range dispersion forces. Here r²SCAN relaxes each crystal first and searches its magnetic orders. B3LYP then relaxes it again on a coarser k-mesh, and its energy is corrected to the usual mesh by the change that r²SCAN shows between the two. In HSE06, where we tested it, that leaves an error of about 2 meV per atom in an insulator, and up to 20 in a metal. Where both functionals give a crystal no moments and a gap of over 0.15 eV, and r²SCAN shows that the coarser mesh displaces its structure, that is corrected in the same way.", "caveats": ["Elemental Ni's magnetic order and energy are in doubt, since its d orbitals have several states. In our tests in HSE06, a ferromagnet of lower symmetry lay 0.05 eV per atom below the cubic one that was compared."]}, "notes": ["B3LYP began from r²SCAN's result, and ran on a coarser k-mesh. Its energy is corrected to the usual mesh by the change that r²SCAN shows between the two, which in a metal leaves it uncertain by 5 to 20 meV per atom.", "Elemental Ni's magnetic order and energy are in doubt, since its d orbitals have several states. In our tests in HSE06, a ferromagnet of lower symmetry lay 0.05 eV per atom below the cubic one that was compared."], "values": {"volume_Å3_per_atom": 21.16, "density_g_per_cm3": 8.47, "formation_energy_eV_per_atom": -0.495, "band_gap_eV": 0.0, "magnetic_order": "ferromagnetic", "net_spin_moment_μB_per_formula_unit": 7.29, "largest_atomic_spin_moment_μB": 7.1}, "structure": {"cell": {"a": 3.766, "b": 10.192, "c": 4.409}, "sites": [["Gd", "4c", 0, 0.1371, 0.25], ["Ni", "4c", 0, 0.4232, 0.25]], "relaxed_in": "B3LYP", "starting_structure": "a measured one from the Crystallography Open Database", "before_relaxation": {"space_group": "Cmcm", "cell": {"a": 3.778, "b": 10.365, "c": 4.221}, "sites": [["Gd", "4c", 0, 0.14, 0.25], ["Ni", "4c", 0, 0.428, 0.25]]}}, "measured": ["Measured at an unlisted temperature: a = 3.778 Å, b = 10.365 Å and c = 4.221 Å (Blanco et al., Journal of Physics: Condensed Matter 4, 8233, 1992; COD 1539780). The relaxed volume is 2.4% larger. In the measured cell, the relaxed fractional coordinates put every atom within 0.05 Å of its measured place."], "notes_on_the_results": {"notes": ["Relaxed GdNi: space group Cmcm, 4 atoms in the primitive cell, 21.16 Å³ per atom, 8.47 g/cm³", "Neighbours: Gd has 7 Ni (2 at 2.88, 1 at 2.92 and 4 at 2.96 Å) and 8 Gd (2 at 3.56, 4 at 3.70 and 2 at 3.77 Å). Ni has 2 Ni at 2.70 Å and 7 Gd (2 at 2.88, 1 at 2.92 and 4 at 2.96 Å).", "Formation energy: −0.495 eV per atom, from ferromagnetic hcp Gd (space group P6_3/mmc) and ferromagnetic fcc Ni (space group Fm-3m).", "Magnetism: ferromagnetic, with a net moment of 7.29 μB per formula unit (μ₀M = 2.007 T). The moments within atomic spheres, whose radii are about 0.4 of each atom's shortest bond and so grow with it, are Gd 7.10, Ni −0.09 μB. r²SCAN searched the magnetic orders from ten collinear starts, and its best with opposed spins was then relaxed in B3LYP too. In B3LYP that lies 1.2 meV per Gd above parallel spins, give or take 40 on these k-meshes, which is too little to rank them. In r²SCAN itself, the best order with opposed spins lies 9.1 meV per Gd above parallel spins.", "r²SCAN had relaxed the crystal to 20.36 Å³ per atom.", "Band gap (B3LYP): none, so it is a metal."]}, "run_times": {"this_calculation": ["r²SCAN single point, 11 runs (spin-polarised): from 4 s (4 atoms, 120 k-points) to 20 s (8 atoms, 210 k-points, light settings) on 4 vCPUs, summing to 2.7 min.", "r²SCAN single point, 9 runs (spin-polarised): from 8 s (8 atoms, 270 k-points, light settings) to 38 s (8 atoms, 1,280 k-points) on 16 vCPUs, summing to 2.5 min.", "r²SCAN relaxation, 2 runs (4 atoms, spin-polarised, 6 steps): 31 s (480 k-points) and 92 s (2,560 k-points) on 4 vCPUs (Intel Xeon 6975P-C).", "r²SCAN relaxation (8 atoms, 240 k-points, spin-polarised, 5 steps): 12 s on 16 vCPUs (AMD EPYC).", "B3LYP single point, 4 runs (spin-polarised): from 2.3 min (4 atoms, 288 k-points) to 13 min (8 atoms, 144 k-points) on 16 vCPUs (AMD EPYC), summing to 30 min.", "PBEsol+U single point, 4 runs (spin-polarised): from 4 s (4 atoms, 36 k-points) to 6 s (8 atoms, 18 k-points) on 4 vCPUs (Intel Xeon), summing to 20 s.", "PBEsol+U search for the lowest filling of the orbitals, 2 runs (spin-polarised, light settings): 7 s (4 atoms, 36 k-points) and 36 s (8 atoms, 18 k-points) on 4 vCPUs (Intel Xeon).", "B3LYP relaxation, 2 runs (spin-polarised): 21 min (4 atoms, 288 k-points, 8 steps) and 40 min (8 atoms, 144 k-points, 7 steps) on 16 vCPUs (AMD EPYC).", "Together these used 26 vCPU-hours."]}}